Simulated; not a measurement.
{"formula": "Cu2HgGeS4", "space_group": "I-42m", "property": "electric field gradients and quadrupole couplings", "method": {"name": "r²SCAN", "program": "dft", "known_error": "These runs use's own PAW data, which differ from the ground state's."}, "notes": ["The gradients are for atoms at rest. Vzz is the tensor's principal value of largest size. A coupling is the size of eQVzz/h, for the isotope's tabulated quadrupole moment Q (Stone, IAEA, INDC(NDS)-0833, 2021).", "Spin–orbit coupling is left out, which can move the gradients at and beside Hg. In our tests it moved some heavy elements' by next to nothing, and Bi's in Bi₂Se₃ by over half.", "We haven't compared a gradient at Hg with measurement, so the known error doesn't cover it.", "The remaining notes are on the crystal's structure and ground state.", "The ground state's two gaps alone don't show whether spin–orbit coupling has inverted the bands.", "r²SCAN puts Cu's and Ag's filled d levels too high, so such a compound's gap is typically 0.6 to 1.1 eV too narrow, and can close."], "values": {"sites": {"Cu": {"Vzz_1e21_V_per_m2": -0.62, "asymmetry": 0.0, "isotope": "63Cu", "quadrupole_coupling_size_MHz": 3.28, "highest_NQR_line_MHz": 1.64}, "Hg": {"Vzz_1e21_V_per_m2": 11.3, "asymmetry": 0.0, "Vzz_axis": "along c", "isotope": "201Hg", "quadrupole_coupling_size_MHz": 106, "highest_NQR_line_MHz": 53.1}, "Ge": {"Vzz_1e21_V_per_m2": -1.19, "asymmetry": 0.0, "isotope": "73Ge", "quadrupole_coupling_size_MHz": 5.63, "highest_NQR_line_MHz": 0.938}, "S": {"Vzz_1e21_V_per_m2": 11.2, "asymmetry": 0.51, "isotope": "33S", "quadrupole_coupling_size_MHz": 18.9, "highest_NQR_line_MHz": 9.84}}}, "structure": {"cell": {"a": 5.507, "c": 10.494}, "sites": [["Cu", "4d", 0, 0.5, 0.25], ["Hg", "2a", 0, 0, 0], ["Ge", "2b", 0, 0, 0.5], ["S", "8i", 0.2251, 0.2251, 0.365]], "relaxed_in": "r²SCAN", "starting_structure": "a measured one from the Crystallography Open Database"}, "ground_state": {"method": "r²SCAN", "program": "dft", "energy_above_hull_meV_per_atom": 0, "magnetic_order": "none"}, "run_times": {"this_property": ["r²SCAN single point with electric field gradients (8 atoms, 245 k-points): 12 s on 4 vCPUs (Intel Xeon)."]}}